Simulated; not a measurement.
{"formula": "Cu3TaTe3Se", "space_group": "R3m", "property": "Seebeck coefficient against doping and temperature", "of": {"carriers": "electrons"}, "method": {"name": "Boltzmann equation at a constant relaxation time, on HSE06's bands with spin–orbit coupling, as our own script fitted them to its levels and r²SCAN's", "program": "The DFT code and BoltzTraP2 26.3.1", "known_error": "In our only tests with gaps over 1 eV in r²SCAN, on three oxides and TiCoSb, whose gaps reach 2.2 eV, it fell short of all 14 measured coefficients, typically by a third."}, "notes": ["BoltzTraP2 interpolated the bands from 192 k-points that symmetry leaves distinct, and misses further points near the edges by about 2 meV.", "Each mass is that of one parabolic band with as many electrons and the same conductivity or Seebeck coefficient.", "The values without an axis are for grains of all orientations side by side.", "While one sign of carrier conducts, the coefficient depends on how the relaxation time changes with energy, and not on its length. The second set of values has scattering in proportion to the density of states, which in doped crystals missed measurements by more, nearly always falling short, and sometimes had the wrong sign.", "The highest power factor is sought among the dopings of 10¹⁷ to 10²¹ per cm³ that give the coefficient the carriers' own sign, and leave the Fermi level within 0.5 eV of the gap.", "Doping only moves the Fermi level in the static crystal's bands, which is crude at 10²¹ per cm³. Phonon drag and polarons are left out, and whether the crystal can be so doped or so heated isn't calculated.", "The remaining notes are on the crystal's structure and ground state.", "r²SCAN+rVV10 puts Cu's and Ag's filled d levels too high, so such a compound's gap is typically 0.6 to 1.1 eV too narrow, and can close."], "caution": "Some of these results are doubtful; see the notes after them.", "values": {"net_doping_per_cm3": [1e+18, 1e+19, 1e+20, 1e+21], "seebeck_coefficient_microvolt_per_K": {"300 K": [-624, -426, -232, -70], "600 K": [-699, -501, -303, -115], "900 K": [-737, -539, -341, -147]}, "seebeck_coefficient_with_scattering_by_density_of_states_microvolt_per_K": {"300 K": [-581, -383, -190, -40], "600 K": [-655, -457, -260, -81], "900 K": [-694, -498, -300, -109]}, "seebeck_coefficient_by_axis_microvolt_per_K": {"a": {"300 K": [-625, -427, -233, -70], "600 K": [-700, -502, -304, -117], "900 K": [-739, -541, -343, -150]}, "c": {"300 K": [-621, -423, -230, -70], "600 K": [-697, -498, -301, -112], "900 K": [-734, -536, -338, -143]}}, "conductivity_over_relaxation_time_1e18_per_ohm_m_s": {"300 K": [0.021, 0.21, 2.2, 21], "600 K": [0.021, 0.21, 2.0, 18], "900 K": [0.018, 0.18, 1.8, 16]}, "conductivity_over_relaxation_time_by_axis_1e18_per_ohm_m_s": {"a": {"300 K": [0.021, 0.21, 2.1, 20], "600 K": [0.02, 0.2, 2.0, 18], "900 K": [0.018, 0.17, 1.7, 16]}, "c": {"300 K": [0.023, 0.23, 2.3, 22], "600 K": [0.022, 0.22, 2.2, 19], "900 K": [0.019, 0.19, 1.9, 16]}}, "undoped_seebeck_coefficient_microvolt_per_K": {"900 K": 419}, "undoped_seebeck_coefficient_with_scattering_by_density_of_states_microvolt_per_K": {"900 K": 854}, "undoped_seebeck_coefficient_by_axis_microvolt_per_K": {"a": {"900 K": 459}, "c": {"900 K": 322}}, "undoped_conductivity_over_relaxation_time_1e18_per_ohm_m_s": {"900 K": 0.00039}, "undoped_conductivity_over_relaxation_time_by_axis_1e18_per_ohm_m_s": {"a": {"900 K": 0.00041}, "c": {"900 K": 0.00034}}, "undoped_carriers_of_each_sign_per_cm3": {"900 K": 5800000000000000.0}, "fermi_level_above_the_conduction_band_bottom_eV": {"300 K": [-0.12, -0.06, 0.0, 0.13], "600 K": [-0.3, -0.18, -0.06, 0.11], "900 K": [-0.5, -0.32, -0.14, 0.08]}, "conductivity_mass_in_electron_masses": {"300 K": [1.3, 1.3, 1.3, 1.3], "600 K": [1.4, 1.4, 1.4, 1.5], "900 K": [1.6, 1.6, 1.6, 1.8]}, "seebeck_mass_in_electron_masses": {"300 K": [2.7, 2.7, 2.7, 2.4], "600 K": [2.5, 2.5, 2.4, 2.1], "900 K": [2.2, 2.2, 2.2, 2.0]}, "highest_power_factor_over_relaxation_time_1e10_W_per_m_K2_s": {"300 K": 14, "600 K": 28, "900 K": 36}, "doping_at_that_power_factor_per_cm3": {"300 K": 3e+20, "600 K": 5e+20, "900 K": 7e+20}, "seebeck_coefficient_at_that_power_factor_microvolt_per_K": {"300 K": -143, "600 K": -169, "900 K": -182}, "gap_of_these_bands_eV": 1.6}, "structure": {"cell": {"a": 8.21, "c": 10.213}, "sites": [["Cu", "9b", 0.1645, 0.8355, 0], ["Ta", "3a", 0, 0, 0.1674], ["Te", "9b", 0.1757, 0.8243, 0.2537], ["Se", "3a", 0, 0, 0.9283]], "relaxed_in": "r²SCAN+rVV10", "starting_structure": "a guess, made by putting other elements into another crystal's structure, and relaxing or resizing it with learned potentials"}, "ground_state": {"method": "r²SCAN+rVV10", "program": "dft", "energy_above_hull_meV_per_atom": 2, "magnetic_order": "none"}, "notes_on_the_results": {"notes": ["The bands are r²SCAN's, corrected by a fit to HSE06's own levels at 36 k-points. Near the edges the fit misses a point that is left out of it by about 4 meV, on average.", "The bands have a gap of 1.60 eV, against a gap of 1.17 eV in r²SCAN with spin–orbit coupling.", "Within 0.3 eV of their bottom, the conduction bands have minima at the zone-boundary point k = (0.5, 0, 0.5) (3 valleys). Here k is in the reciprocal axes of the conventional cell. Valleys with a barrier of under 15 meV between them count as one.", "The undoped values hang on the gap, and the coefficient above all on the assumption that electrons and holes have the same relaxation time. At 900 K they hold only for a perfect crystal, since a real one's defects can outnumber so few carriers. At 900 K the coefficient can be tens of μV/K off, since the sums count no state over 18 kT from the Fermi level. At 300 and 600 K the gap is too wide for the sums to give them."]}, "run_times": {"this_property": ["r²SCAN single point, 2 runs (8 atoms): 11 s (54 k-points) and 22 s (200 k-points) on 4 vCPUs (AMD EPYC).", "r²SCAN single point with band energies, 2 runs (8 atoms, 54 k-points): 16 s (bands at 21 k-points) and 17 s (bands at 36 k-points) on 4 vCPUs (AMD EPYC).", "r²SCAN+SOC single point with band energies, 4 runs (8 atoms, 54 k-points): from 19 s (bands at 31 k-points) to 45 s (bands at 68 k-points) on 16 vCPUs (Intel Xeon), summing to 2.5 min.", "r²SCAN+SOC single point with band energies, 2 runs (8 atoms, 54 k-points): 53 s (bands at 10 k-points) and 71 s (bands at 6 k-points) on 4 vCPUs (Intel Xeon).", "Gaussian-process model of a hybrid's correction to the bands, 3 runs: 2 s each on 4 vCPUs (AMD EPYC), summing to 6 s.", "HSE06+SOC single point with band energies, 2 runs (8 atoms, 3×3×3 k-mesh, light settings): 7.3 min (bands at 18 k-points) and 8.3 min (bands at 12 k-points) on 16 vCPUs (Intel Xeon).", "BoltzTraP2, band interpolation and Boltzmann transport (8 atoms, 16 bands, 192 irreducible k-points): 7 s on 4 vCPUs (AMD EPYC).", "BoltzTraP2, band interpolation and search for valleys (8 atoms, 16 bands, 192 irreducible k-points): 2 s on 4 vCPUs (AMD EPYC).", "Together these used 5.0 vCPU-hours."]}}